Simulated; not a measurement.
{"formula": "BiGa2IrO8", "space_group": "Cmmm", "property": "effective masses", "method": {"name": "r²SCAN without spin–orbit coupling or phonons, as the bare bands' conductivity masses, averaged over each edge's carriers at 300 K", "program": "The DFT code and BoltzTraP2 26.3.1"}, "notes": ["A carrier's mass is the harmonic mean over directions.", "The distance to the next band is the least at one k-point, among the states within 0.1 eV of the edge.", "Spin–orbit coupling on its heavy atoms can change the masses markedly.", "The moments are held in their order, which a real crystal may have lost at 300 K. Another order, even of nearly the same energy, can halve or double a heavy mass.", "Values are capped at 50 mₑ. A heavier mass is only rough, and the interpolation's noise can make it far too light.", "The remaining notes are on the crystal's structure and ground state.", "The magnetic orders were compared without spin–orbit coupling, which is strong on Ir, and can change which is lowest.", "r²SCAN can choose the wrong magnetic order, or give one to a crystal that really has none."], "caution": "Some of these results are doubtful; see the notes after them.", "structure": {"cell": {"a": 6.463, "b": 6.55, "c": 6.286}, "sites": [["Bi", "2a", 0, 0, 0], ["Ga", "4l", 0, 0.5, 0.2556], ["Ir", "2d", 0, 0, 0.5], ["O", "4g", 0.3195, 0, 0], ["O", "4h", 0.2997, 0, 0.5], ["O", "8n", 0, 0.1985, 0.2683]], "relaxed_in": "r²SCAN", "starting_structure": "a calculated one from the Alexandria database"}, "values": {"electron_mass_mₑ": 3.4, "electron_masses_by_direction_mₑ": {"along a": 1.3, "along b": 16, "along c": 28}, "electron_density_of_states_mass_mₑ": 6.1, "effective_density_of_conduction_states_at_300_K_per_cm3": 3.7e+20, "distance_to_the_next_conduction_band_of_its_spin_eV": 0.36, "hole_mass_mₑ": 5.3, "hole_masses_by_direction_mₑ": {"along a": 2.2, "along b": 10, "along c": "over 50"}, "hole_density_of_states_mass_mₑ": 9.9, "effective_density_of_valence_states_at_300_K_per_cm3": 7.8e+20, "distance_to_the_next_valence_band_of_its_spin_eV": 0.22}, "ground_state": {"method": "r²SCAN", "program": "dft", "energy_above_hull_meV_per_atom": 35, "magnetic_order": "antiferromagnetic"}, "notes_on_the_results": {"notes": ["Holes: 2.18 mₑ along a, 10.1 along b and 150 along c, with a harmonic mean of 5.31. Their density-of-states mass, with all bands and valleys, is 9.88 mₑ. At the edge's own wavevector, the next band of its spin lies 0.28 eV lower. Among the states within 0.1 eV of the edge, that vertical distance falls to about 0.22 eV.", "The gap of these bands, 0.55 eV, is well under HSE06's, 1.69, but HSE06 can overstate the gaps of such compounds, so either may be the nearer.", "The real crystal may be a metal, without these band edges.", "The magnetic cell is twice as large as the crystal's primitive cell. That folds the bands, so the next band can be the same one, brought from another wavevector.", "The remaining notes are on the crystal's structure and ground state.", "Without a U, the gap in r²SCAN of a compound with moments on an open d shell can be several times too narrow."], "on_the_method": {"known_error": "We have no test on magnets or on bands as narrow as its electrons' and holes', whose masses depend strongly on the functional, and whose real carriers often hop as small polarons."}}, "run_times": {"this_property": ["r²SCAN single point with band energies, 6 runs (24 atoms, 128 k-points, spin-polarised): from 9 s (bands at 1 k-point) to 68 s (bands at 320 k-points) on 16 vCPUs (AMD EPYC), summing to 4.2 min.", "BoltzTraP2, band interpolation and Boltzmann transport (24 atoms, 10 bands, 514 irreducible k-points): 8 s on 4 vCPUs (AMD EPYC).", "Together these used 68 vCPU-minutes."]}}